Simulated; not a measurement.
{"formula": "CsPt2Se3", "space_group": "R-3m", "property": "Seebeck coefficient against doping and temperature", "of": {"carriers": "holes"}, "method": {"name": "Boltzmann equation at a constant relaxation time, on r²SCAN's bands with spin–orbit coupling and without rVV10", "program": "The DFT code and BoltzTraP2 26.3.1", "known_error": "In our only tests with gaps over 1 eV in r²SCAN, on three oxides and TiCoSb, whose gaps reach 2.2 eV, it fell short of all 14 measured coefficients, typically by a third."}, "notes": ["BoltzTraP2 interpolated the bands from 135 k-points that symmetry leaves distinct, and misses further points near the edges by about 1 meV.", "Each mass is that of one parabolic band with as many holes and the same conductivity or Seebeck coefficient. Those are of the holes alone, and count the undoped crystal's own among them.", "The values without an axis are for grains of all orientations side by side.", "While one sign of carrier conducts, the coefficient depends on how the relaxation time changes with energy, and not on its length. The second set of values has scattering in proportion to the density of states, which in doped crystals missed measurements by more, nearly always falling short, and sometimes had the wrong sign.", "Doping only moves the Fermi level in the static crystal's bands, which is crude at 10²¹ per cm³. Phonon drag and polarons are left out, and whether the crystal can be so doped or so heated isn't calculated.", "The remaining notes are on the crystal's structure and ground state.", "The gap in r²SCAN+rVV10 is typically 20 to 30% too narrow, by our tests.", "With spin–orbit coupling a gap in r²SCAN+rVV10 is usually too narrow, so it needn't be nearer the real one than the gap without."], "caution": "Some of these results are doubtful; see the notes after them.", "structure": {"cell": {"a": 7.399, "c": 21.166}, "sites": [["Cs", "6c", 0, 0, 0.1995], ["Pt", "3a", 0, 0, 0], ["Pt", "9e", 0.5, 0, 0], ["Se", "18h", 0.1624, 0.8376, 0.6075]], "relaxed_in": "r²SCAN+rVV10", "starting_structure": "a calculated one from the Materials Project"}, "values": {"net_doping_per_cm3": [1e+18, 1e+19, 1e+20, 1e+21], "seebeck_coefficient_microvolt_per_K": {"300 K": [640, 442, 249, 87], "600 K": [731, 534, 337, 153], "900 K": [-94, 551, 383, 192]}, "seebeck_coefficient_with_scattering_by_density_of_states_microvolt_per_K": {"300 K": [569, 371, 181, 37], "600 K": [665, 473, 278, 104], "900 K": [-538, 383, 335, 153]}, "seebeck_coefficient_by_axis_microvolt_per_K": {"a": {"300 K": [645, 447, 255, 95], "600 K": [740, 543, 346, 162], "900 K": [-84, 560, 392, 200]}, "c": {"300 K": [621, 423, 229, 49], "600 K": [686, 488, 290, 92], "900 K": [-153, 492, 325, 125]}}, "conductivity_over_relaxation_time_1e18_per_ohm_m_s": {"300 K": [0.016, 0.16, 1.5, 11], "600 K": [0.01, 0.1, 1.0, 8.4], "900 K": [0.022, 0.08, 0.78, 6.9]}, "conductivity_over_relaxation_time_by_axis_1e18_per_ohm_m_s": {"a": {"300 K": [0.019, 0.19, 1.8, 13], "600 K": [0.013, 0.13, 1.3, 11], "900 K": [0.029, 0.1, 1.0, 9.2]}, "c": {"300 K": [0.01, 0.1, 0.96, 5.5], "600 K": [0.0052, 0.052, 0.5, 3.4], "900 K": [0.0094, 0.031, 0.3, 2.2]}}, "undoped_seebeck_coefficient_microvolt_per_K": {"600 K": -660, "900 K": -486}, "undoped_seebeck_coefficient_with_scattering_by_density_of_states_microvolt_per_K": {"600 K": -871, "900 K": -597}, "undoped_seebeck_coefficient_by_axis_microvolt_per_K": {"a": {"600 K": -663, "900 K": -484}, "c": {"600 K": -642, "900 K": -499}}, "undoped_conductivity_over_relaxation_time_1e18_per_ohm_m_s": {"600 K": 0.00067, "900 K": 0.032}, "undoped_conductivity_over_relaxation_time_by_axis_1e18_per_ohm_m_s": {"a": {"600 K": 0.00084, "900 K": 0.042}, "c": {"600 K": 0.00032, "900 K": 0.014}}, "undoped_carriers_of_each_sign_per_cm3": {"600 K": 9900000000000000.0, "900 K": 5.6e+17}, "fermi_level_below_the_valence_band_top_eV": {"300 K": [-0.13, -0.07, -0.01, 0.08], "600 K": [-0.33, -0.21, -0.09, 0.05], "900 K": [-0.53, -0.37, -0.19, 0.01]}, "conductivity_mass_in_electron_masses": {"300 K": [1.8, 1.8, 1.8, 2.6], "600 K": [2.7, 2.7, 2.8, 3.4], "900 K": [3.6, 3.6, 3.6, 4.1]}, "seebeck_mass_in_electron_masses": {"300 K": [3.1, 3.1, 3.1, 3.1], "600 K": [3.2, 3.2, 3.2, 3.1], "900 K": [3.1, 3.1, 3.1, 3.0]}, "highest_power_factor_over_relaxation_time_1e10_W_per_m_K2_s": {"300 K": 11, "600 K": 20, "900 K": 25}, "doping_at_that_power_factor_per_cm3": {"300 K": 3e+20, "600 K": 7e+20, "900 K": 1e+21}, "seebeck_coefficient_at_that_power_factor_microvolt_per_K": {"300 K": 164, "600 K": 176, "900 K": 192}, "gap_of_these_bands_eV": 1.04}, "ground_state": {"method": "r²SCAN+rVV10", "program": "dft", "energy_above_hull_meV_per_atom": 0, "magnetic_order": "none"}, "notes_on_the_results": {"notes": ["The undoped crystal's own electrons and holes change the coefficient by 10 μV/K or more up to 10¹⁹ per cm³ at 900 K, and the second set's often at heavier doping and lower temperature too. Those values, of which some even have their sign reversed, hang on the gap, and on giving electrons and holes the same relaxation time. r²SCAN usually makes a gap too narrow. HSE06 gives these bands a gap of 1.59 eV.", "The bands have a gap of 1.04 eV, against a gap of 1.22 eV without spin–orbit coupling.", "Within 0.3 eV of their top, the valence bands have maxima at the zone-boundary point k = (0, 0.5, 1) (3 valleys) and at a point near k = (0.28, 0.43, 0.5) (6 valleys, 0.18 eV lower). Here k is in the reciprocal axes of the conventional cell. Valleys with a barrier of under 15 meV between them count as one.", "The undoped values hang on the gap, and the coefficient above all on the assumption that electrons and holes have the same relaxation time. At 600 K they hold only for a perfect crystal, since a real one's defects can outnumber so few carriers. At 600 K the coefficient can be tens of μV/K off, since the sums count no state over 18 kT from the Fermi level. At 300 K the gap is too wide for the sums to give them.", "The highest power factor is sought among the dopings of 10¹⁷ to 10²¹ per cm³ that give the coefficient the carriers' own sign, and leave the Fermi level within 0.5 eV of the gap. At 900 K it is still rising at one of those limits."]}, "run_times": {"this_property": ["r²SCAN single point, 2 runs (12 atoms): 9 s (3×3×3 k-mesh) and 18 s (5×5×5 k-mesh) on 4 vCPUs (AMD EPYC).", "r²SCAN single point with band energies, 2 runs (12 atoms, 3×3×3 k-mesh): 12 s (bands at 16 k-points) and 17 s (bands at 40 k-points) on 4 vCPUs (AMD EPYC).", "r²SCAN+SOC single point with band energies, 3 runs (12 atoms, 3×3×3 k-mesh): from 15 s (bands at 19 k-points) to 33 s (bands at 81 k-points) on 16 vCPUs (AMD EPYC), summing to 75 s.", "BoltzTraP2, band interpolation and Boltzmann transport (12 atoms, 13 bands, 135 irreducible k-points): 5 s on 4 vCPUs (Intel Xeon).", "BoltzTraP2, band interpolation and search for valleys (12 atoms, 13 bands, 135 irreducible k-points): 2 s on 4 vCPUs (Intel Xeon).", "Together these used 24 vCPU-minutes."]}}